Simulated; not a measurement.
{"formula": "NaCa4(BO3)3", "space_group": "Ama2", "property": "lattice thermal conductivity", "of": {"temperature_K": 300}, "method": {"name": "harmonic phonons by finite displacements in r²SCAN", "program": "Our DFT code for the forces and phonopy 4.13 for the interpolation, with our own scripts for the force constants and sums", "known_error": "In our tests of r²SCAN, 11 of 136 crystals with a measured structure had an imaginary mode, and in 7 crystals whose lowest mode was at 20i to 73i cm⁻¹, VASP's lay within 9 cm⁻¹ of it."}, "notes": ["Wavevectors q are in the reciprocal axes of the conventional cell.", "The remaining notes are on the crystal's structure and ground state.", "The gap in r²SCAN is typically 20 to 30% too narrow, by our tests."], "values": {"conductivity_W_per_m_K": null}, "structure": {"cell": {"a": 10.655, "b": 11.205, "c": 6.469}, "sites": [["Na", "4b", 0.25, 0.0727, 0.0051], ["Ca", "4a", 0, 0, 0.4318], ["Ca", "4b", 0.25, 0.3497, 0.205], ["Ca", "8c", 0.0282, 0.2861, 0.5719], ["B", "4a", 0, 0, 0.8558], ["B", "4b", 0.25, 0.1217, 0.4189], ["B", "4b", 0.25, 0.3286, 0.7792], ["O", "4a", 0, 0, 0.0672], ["O", "4b", 0.25, 0.0458, 0.5828], ["O", "4b", 0.25, 0.3602, 0.5744], ["O", "8c", 0.0284, 0.3964, 0.2506], ["O", "8c", 0.1389, 0.161, 0.3255], ["O", "8c", 0.1386, 0.3107, 0.885]], "relaxed_in": "r²SCAN", "starting_structure": "a measured one from the Crystallography Open Database"}, "ground_state": {"method": "r²SCAN", "program": "our DFT code", "energy_above_hull_meV_per_atom": 3, "magnetic_order": "none"}, "notes_on_the_results": {"notes": ["No conductivity was calculated, since the Boltzmann equation needs every phonon to be real.", "There are imaginary modes at 3 of the 6 wavevectors that were calculated. The lowest calculated mode is 42i cm⁻¹ at q = (0, 1/2, 1/2). It has 49% of its kinetic energy on Na, 34% on O and 11% on Ca. Na moves furthest. So the crystal would distort at 0 K, unless zero-point motion prevents it. Heat can make such a structure stable, which harmonic phonons can't show."]}, "run_times": {"this_property": ["Our DFT code, r²SCAN single point (34 atoms, 32 k-points): 29 s on 4 vCPUs (AMD EPYC).", "Our DFT code, r²SCAN single point, 250 runs: from 10 s (34 atoms, 32 k-points) to 31 s (68 atoms, 16 k-points) on 16 vCPUs (AMD EPYC), summing to 79 min.", "Our DFT code, r²SCAN DFPT permittivity and Born charges with their ground state (34 atoms, 24 k-points, further k-points of its own for the field's response): 23 s on 16 vCPUs (AMD EPYC).", "phonopy, phonon spectrum and thermal properties from given force constants (34 atoms): 16 s on 4 vCPUs (AMD EPYC).", "phonopy, phonon density of states from given force constants (34 atoms): 6 s on 4 vCPUs (AMD EPYC).", "Together these used 21 vCPU-hours."]}}